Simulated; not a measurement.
{"formula": "Ho4Zn5Ge6", "space_group": "Cmc2_1", "property": "Bader charges", "method": {"name": "r²SCAN, with Bader's analysis of the density", "program": "our DFT code", "known_error": "In our tests on ten compounds of lanthanides with 4f in the core, our DFT code's charge on the lanthanide was 0.03 to 0.08 e higher than VASP's, and no other element's differed by more."}, "notes": ["Sites are numbered by element in the order of the structure's list, and are given only where an element's atoms differ by 0.05 e or more.", "A Bader charge is not an oxidation state: in a salt it's usually smaller, and in an alloy it also counts how the atoms share the space.", "Our own script averages the atoms' charges, and gives any maximum of the density on a bond between two like atoms of a non-metal or metalloid to those atoms.", "Electrons between the atoms, as in an electride, count as an atom's unless the density has a maximum there.", "The remaining notes are on the crystal's structure and ground state.", "Ho is calculated as trivalent, with its 4f electrons held in the core, so their moment and levels are left out. Its PAW file is pslibrary's, regenerated with an added f projector that was set by agreement with VASP."], "values": {"mean_charges_e": {"Ho": 1.57, "Zn": 0.12, "Ge": -1.15}, "charges_of_unlike_sites_e": {"Ho1": 1.58, "Ho2": 1.54, "Ho3": 1.6, "Ho4": 1.58, "Zn1": 0.15, "Zn2": 0.25, "Zn3": 0.04, "Zn4": 0.12, "Zn5": 0.04, "Ge1": -1.13, "Ge2": -1.09, "Ge3": -1.12, "Ge4": -1.24, "Ge5": -1.11, "Ge6": -1.23}, "mean_basin_volumes_Å3": {"Ho": 16.7, "Zn": 15.6, "Ge": 24.6}}, "structure": {"cell": {"a": 4.193, "b": 18.392, "c": 15.193}, "sites": [["Ho", "4a", 0, 0.0174, 0], ["Ho", "4a", 0, 0.032, 0.2625], ["Ho", "4a", 0, 0.1688, 0.8037], ["Ho", "4a", 0, 0.1758, 0.445], ["Zn", "4a", 0, 0.1509, 0.1268], ["Zn", "4a", 0, 0.3, 0.1249], ["Zn", "4a", 0, 0.3455, 0.7721], ["Zn", "4a", 0, 0.3503, 0.4813], ["Zn", "4a", 0, 0.4341, 0.1846], ["Ge", "4a", 0, 0.1134, 0.618], ["Ge", "4a", 0, 0.2221, 0.9872], ["Ge", "4a", 0, 0.2266, 0.2646], ["Ge", "4a", 0, 0.4313, 0.9048], ["Ge", "4a", 0, 0.4335, 0.6289], ["Ge", "4a", 0, 0.4397, 0.3541]], "relaxed_in": "r²SCAN", "starting_structure": "a calculated one from the Materials Project"}, "ground_state": {"method": "r²SCAN", "program": "our DFT code", "energy_above_hull_meV_per_atom": 0, "magnetic_order_without_4f_moments": "none"}, "run_times": {"this_property": ["Our DFT code, r²SCAN single point with Bader charges (30 atoms, 180 k-points): 1.7 min on 16 vCPUs (AMD EPYC)."]}}